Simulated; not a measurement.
{"material": "V₃Ir on ZnO(000-1)", "family": "contacts to zinc oxide and gallium oxide", "design": {"semiconductor": "ZnO", "face": "(000-1)", "contact": "V3Ir"}, "name": "V₃Ir on ZnO(000-1)", "semiconductor": "ZnO", "semiconductor_face": "(000-1)", "contact": "V3Ir", "contact_structure": "relaxed from COD 1523683", "contact_space_group": "Pm-3n", "spin": "none, so any magnetic order is left out", "terminating_element": null, "segregated_element": null, "method": "Periodic cells of alternating semiconductor and contact, each with two interfaces and its own orientation of the contact, which takes the strain. The learned potential PET-MAD chose each cell's endings and arrangement. Our DFT code then relaxed all but the semiconductor's middle in r²SCAN (PAW, 480 eV). A barrier joins r²SCAN's Fermi level to the bulk's HSE06 band edges through the electrostatic potential in that middle, with spin–orbit coupling in the valence edge. It is the named face's, and the interface energy is the mean of that face's and the opposite one's. The interface energy is against the bulk semiconductor and the strained contact, whose strain energy is the learned potential's, at the chemical potentials given, which are in the middle of any range that is left free, and against the pure element for any added atoms. That with no reservoir has each cell at the potentials that favour it least, of those that the two crystals allow. A relaxation has settled once its forces are under 0.12 eV/Å and the next step promises under 0.03 eV, or once they are under 0.35 eV/Å and two steps have gained under 0.03 eV.", "check_against_measurements": {"summary": "This method failed its comparison with measurements on such contacts. Against published electron barriers of 28 contacts on ZnO and β-Ga₂O₃, it was 0.57 eV off (root mean square), and 0.28 eV too low on average. The difference between two contacts was 0.75 eV off, which is worse than the 0.25 eV of predicting none, as it makes barriers vary with the metal far more than measured ones do. Compounds and interface energies are unchecked. That comparison came before the search was made to favour stoichiometric faces, and a rerun of most of its cases was still worse than predicting none. The calculated gaps of ZnO and β-Ga₂O₃ are only 2.50 and 4.19 eV, against a measured 3.35 (as quoted in Allen's thesis, University of Canterbury, 2008) and 4.88 (as quoted by Mock et al., Physical Review B 96, 245205, 2017), so hole barriers are probably too low. So these values are this method's, and aren't known to be a real contact's.", "properties": {}}, "notes": ["on this polar face the barrier is rough, as the potential's slope in the semiconductor's middle is followed in a straight line to the face", "every interface is clean and at 0 K; the search lets the outer 3 to 4 Å of each crystal mix, which for a reactive metal can take up most or all of the contact, as that may be only 11 Å thick", "the search is short and can miss the lowest arrangement, and the barriers have no image lowering or band bending", "the k-mesh is shifted to leave out the zone's centre, so states at a band's very edge aren't sampled; a negative barrier means that the Fermi level lies in the band, and its size is rough", "VASP supplied the band edges' small steps from the k-mesh to the true extrema, and the spin–orbit shift", "in choosing the cells, any more or less O than a stoichiometric face has was priced at whichever end of the semiconductor's range of chemical potentials favours it least", "the search could add or remove outer atoms, so the element that meets the contact needn't be the one that usually ends this face"], "caution": "Some of these results are doubtful; see the notes after them.", "electron_barrier_eV": -0.19, "hole_barrier_eV": 2.69, "hse06_band_gap_eV": 2.5, "interface_energy_J_per_m2": -0.37, "interface_energy_with_no_reservoir_J_per_m2": 2.09, "values_are": "means over the cells", "cells_without_a_result": 0, "barrier_standard_error_eV": 0.27, "barrier_standard_error_is": "from the 0.27 eV by which such a contact's cells usually scatter", "chemical_potentials_against_the_elements_eV": {"Zn": -1.64, "O": -1.64, "V": -0.38, "Ir": -1.13}, "cells": [{"contact_face": "(111)", "contact_strains_percent": [-3.7, -3.7], "area_angstrom2": 36.3, "formula": "Ir8O37V32Zn32", "electron_barrier_eV": -0.19, "hole_barrier_eV": 2.69, "interface_energy_J_per_m2": -0.37, "rough_electron_barrier_at_the_opposite_face_eV": -0.32, "depth_of_the_deepest_atom_whose_bonding_differs_from_the_bulks_angstrom": 5.1, "k_mesh": [6, 6, 1], "largest_force_eV_per_angstrom": 0.069, "relaxation_settled": true, "thickest_mixed_layer_angstrom": 1.8, "contact_atoms": 40, "contact_atoms_over_3.6_angstrom_from_the_semiconductors": 20, "structure_from_the_learned_potential": {"lattice_angstrom": [[6.478, 0.0, 0.0], [3.239, 5.61, 0.0], [-0.091, 1.837, 36.916]], "species": ["V", "V", "V", "Ir", "V", "V", "V", "V", "V", "V", "O", "O", "O", "V", "O", "O", "Zn", "O", "O", "O", "Zn", "Zn", "Zn", "Zn", "Zn", "Zn", "Zn", "O", "O", "O", "O", "Zn", "Zn", "Zn", "Zn", "O", "O", "O", "O", "Zn", "Zn", "Zn", "Zn", "O", "O", "O", "O", "Zn", "Zn", "Zn", "Zn", "O", "O", "O", "O", "Zn", "Zn", "Zn", "Zn", "O", "O", "O", "O", "Zn", "Zn", "Zn", "Zn", "O", "O", "O", "O", "Zn", "Zn", "Zn", "O", "O", "O", "V", "O", "Zn", "O", "V", "V", "V", "Ir", "V", "V", "V", "Ir", "V", "V", "V", "Ir", "V", "V", "V", "Ir", "V", "V", "V", "Ir", "V", "V", "V", "Ir", "V", "V", "V", "Ir"], "cartesian_positions_angstrom": [[2.484, 0.435, -14.137], [5.671, 3.258, -14.14], [3.28, 4.698, -14.137], [4.892, 0.929, -13.431], [7.285, 4.188, -12.696], [0.871, 1.374, -12.694], [3.275, 2.834, -12.699], [3.258, 0.466, -11.366], [9.338, 5.359, -11.361], [5.297, 2.567, -11.36], [1.394, 0.79, -10.866], [6.518, 4.018, -10.869], [3.5, 3.572, -10.866], [8.121, 2.799, -10.746], [4.88, 0.93, -10.33], [8.082, 2.737, -8.842], [4.851, 0.934, -8.215], [4.854, 2.795, -7.575], [3.215, 5.585, -7.588], [3.24, -0.01, -7.59], [3.056, 3.618, -7.717], [1.6, 1.013, -7.865], [6.636, 3.64, -7.748], [-0.006, 0.01, -5.511], [1.617, 2.825, -5.687], [3.237, 0.013, -5.513], [4.861, 2.794, -5.505], [4.856, 0.932, -4.93], [6.471, 3.752, -4.915], [1.615, 0.95, -4.93], [3.246, 3.749, -4.915], [4.858, 0.935, -2.929], [6.478, 3.74, -2.929], [1.619, 0.935, -2.929], [3.239, 3.74, -2.929], [0.0, 0.0, -2.296], [1.619, 2.805, -2.296], [3.239, 0.0, -2.296], [4.858, 2.805, -2.296], [0.0, 0.0, -0.316], [1.619, 2.805, -0.316], [3.239, 0.0, -0.316], [4.858, 2.805, -0.316], [4.858, 0.935, 0.316], [6.478, 3.74, 0.316], [1.619, 0.935, 0.316], [3.239, 3.74, 0.316], [4.858, 0.935, 2.296], [6.478, 3.74, 2.296], [1.619, 0.935, 2.296], [3.239, 3.74, 2.296], [0.0, 0.0, 2.929], [1.619, 2.805, 2.929], [3.239, 0.0, 2.929], [4.858, 2.805, 2.929], [0.018, -0.001, 4.897], [1.628, 2.794, 4.883], [3.212, -0.011, 4.896], [4.855, 2.815, 4.893], [4.85, 0.93, 5.48], [6.49, 3.726, 5.551], [1.619, 0.947, 5.598], [3.232, 3.739, 5.562], [4.826, 0.909, 7.408], [6.549, 3.68, 7.5], [3.201, 3.732, 7.519], [1.619, 0.99, 7.575], [4.863, 2.78, 8.071], [6.439, 0.018, 8.11], [6.481, 5.57, 8.103], [1.649, 2.836, 8.395], [4.866, 2.675, 9.968], [6.343, 0.037, 10.035], [6.461, 5.421, 10.028], [1.623, 0.911, 10.346], [3.305, 3.761, 10.567], [6.538, 3.533, 10.616], [1.728, 2.741, 10.587], [4.71, 0.88, 10.777], [1.446, 1.033, 12.373], [5.146, 4.612, 12.397], [3.534, 3.584, 12.533], [6.446, 3.173, 12.616], [4.412, 1.262, 12.67], [8.131, 4.634, 13.691], [5.496, 5.076, 14.258], [2.408, 2.162, 14.366], [6.419, 0.992, 14.397], [4.795, 2.757, 14.937], [7.216, 3.239, 15.704], [3.988, 0.422, 15.73], [3.198, 4.614, 15.75], [1.56, 0.885, 16.464], [3.195, 2.768, 17.118], [5.616, 4.15, 17.108], [5.592, 1.373, 17.125], [8.041, 4.63, 17.841], [3.985, 5.097, 18.552], [3.186, 0.885, 18.552], [7.233, 2.301, 18.546], [4.801, 2.764, 19.257], [6.42, 4.633, 19.952], [5.612, 0.425, 19.954], [2.372, 3.229, 19.954], [1.562, 0.894, 20.651], [3.991, 1.358, 21.377], [6.422, 2.764, 21.376], [3.989, 4.168, 21.379], [8.038, 4.633, 22.082]]}, "structure_relaxed_in_r2scan": {"lattice_angstrom": [[6.478, 0.0, 0.0], [3.239, 5.61, 0.0], [-0.082, 1.858, 36.96]], "species": ["V", "V", "V", "Ir", "V", "V", "V", "V", "V", "V", "O", "O", "O", "V", "O", "O", "Zn", "O", "O", "O", "Zn", "Zn", "Zn", "Zn", "Zn", "Zn", "Zn", "O", "O", "O", "O", "Zn", "Zn", "Zn", "Zn", "O", "O", "O", "O", "Zn", "Zn", "Zn", "Zn", "O", "O", "O", "O", "Zn", "Zn", "Zn", "Zn", "O", "O", "O", "O", "Zn", "Zn", "Zn", "Zn", "O", "O", "O", "O", "Zn", "Zn", "Zn", "Zn", "O", "O", "O", "O", "Zn", "Zn", "Zn", "O", "O", "O", "V", "O", "Zn", "O", "V", "V", "V", "Ir", "V", "V", "V", "Ir", "V", "V", "V", "Ir", "V", "V", "V", "Ir", "V", "V", "V", "Ir", "V", "V", "V", "Ir", "V", "V", "V", "Ir"], "cartesian_positions_angstrom": [[2.494, 0.406, -14.163], [5.642, 3.27, -14.128], [3.304, 4.71, -14.142], [4.897, 0.93, -13.476], [7.279, 4.223, -12.694], [0.864, 1.35, -12.678], [3.275, 2.814, -12.694], [3.256, 0.476, -11.366], [9.317, 5.309, -11.366], [5.324, 2.564, -11.366], [1.422, 0.708, -10.866], [6.474, 4.016, -10.869], [3.522, 3.588, -10.867], [8.098, 2.794, -10.762], [4.888, 0.924, -10.333], [8.095, 2.644, -8.868], [4.858, 0.92, -8.259], [4.867, 2.776, -7.574], [3.213, 5.546, -7.605], [3.248, -0.047, -7.621], [3.042, 3.563, -7.713], [1.6, 0.869, -8.053], [6.68, 3.588, -7.726], [0.002, 0.012, -5.54], [1.622, 2.835, -5.667], [3.235, 0.017, -5.546], [4.864, 2.79, -5.515], [4.857, 0.925, -4.926], [6.461, 3.761, -4.898], [1.618, 0.96, -4.929], [3.264, 3.757, -4.897], [4.858, 0.935, -2.929], [6.478, 3.74, -2.929], [1.619, 0.935, -2.929], [3.239, 3.74, -2.929], [0.0, 0.0, -2.296], [1.619, 2.805, -2.296], [3.239, 0.0, -2.296], [4.858, 2.805, -2.296], [0.0, 0.0, -0.316], [1.619, 2.805, -0.316], [3.239, 0.0, -0.316], [4.858, 2.805, -0.316], [4.858, 0.935, 0.316], [6.478, 3.74, 0.316], [1.619, 0.935, 0.316], [3.239, 3.74, 0.316], [4.858, 0.935, 2.296], [6.478, 3.74, 2.296], [1.619, 0.935, 2.296], [3.239, 3.74, 2.296], [0.0, 0.0, 2.929], [1.619, 2.805, 2.929], [3.239, 0.0, 2.929], [4.858, 2.805, 2.929], [0.018, -0.004, 4.911], [1.629, 2.789, 4.894], [3.211, -0.017, 4.909], [4.857, 2.81, 4.899], [4.849, 0.926, 5.47], [6.488, 3.718, 5.542], [1.619, 0.942, 5.59], [3.235, 3.731, 5.55], [4.821, 0.91, 7.413], [6.541, 3.664, 7.509], [3.208, 3.716, 7.522], [1.615, 0.983, 7.592], [4.863, 2.77, 8.098], [6.432, 0.002, 8.075], [6.482, 5.556, 8.072], [1.65, 2.834, 8.362], [4.857, 2.683, 10.023], [6.334, 0.039, 10.012], [6.444, 5.423, 10.01], [1.602, 0.908, 10.291], [3.309, 3.776, 10.616], [6.542, 3.537, 10.617], [1.731, 2.759, 10.564], [4.699, 0.862, 10.761], [1.506, 1.065, 12.346], [5.194, 4.627, 12.397], [3.555, 3.642, 12.593], [6.47, 3.189, 12.622], [4.422, 1.256, 12.684], [8.113, 4.64, 13.697], [5.486, 5.094, 14.253], [2.402, 2.186, 14.362], [6.418, 1.04, 14.376], [4.786, 2.785, 14.958], [7.211, 3.257, 15.714], [3.989, 0.437, 15.694], [3.186, 4.656, 15.718], [1.559, 0.908, 16.443], [3.189, 2.78, 17.116], [5.622, 4.184, 17.102], [5.598, 1.387, 17.133], [8.044, 4.646, 17.849], [3.99, 5.127, 18.562], [3.175, 0.901, 18.541], [7.249, 2.301, 18.552], [4.803, 2.784, 19.26], [6.429, 4.647, 19.978], [5.62, 0.451, 19.972], [2.383, 3.25, 19.98], [1.575, 0.908, 20.677], [4.013, 1.374, 21.407], [6.436, 2.801, 21.399], [3.98, 4.18, 21.411], [8.046, 4.648, 22.112]]}}], "notes_on_the_results": {"notes": ["in cell 1 one or more of the contact's atoms have at least four O neighbours, as in their oxide, which the mixed layer's thickness can miss; the barrier is that of this reacted interface", "in cell 1 the two interfaces together hold much more O than the semiconductor's formula gives, as the search could add and remove atoms; a real contact with less O to draw on could have another barrier", "at electron barriers under 0.37 eV the Fermi level is inside r²SCAN's own conduction band, whose electrons may hold the barrier up", "in its cell the two crystals have mixed, so the interface isn't abrupt: the barrier there is that of the mixed layer found, and not of the contact's own crystal and face, and the interface energy includes the heat of that reaction, as far as this thin cell and short search let it go", "the search could add or remove atoms at the chemical potentials given, as if from a reservoir, and the interface energy includes what that gained; had the two crystals been their only source, with pure elements left over, the same cells would give 2.09 J/m², or less if those elements reacted in turn"]}, "run_times": ["structure search with the learned potential PET-MAD (109 atoms): 650 s on 16 vCPUs (AMD EPYC).", "r²SCAN relaxation in our DFT code (109 atoms): 237 s on 16 vCPUs (Intel Xeon).", "r²SCAN single point in our DFT code (109 atoms): 498 s on 16 vCPUs (AMD EPYC)."]}